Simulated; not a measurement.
{"formula": "LaSbAs2", "space_group": "Cm", "property": "electric field gradients and quadrupole couplings", "method": {"name": "r²SCAN+rVV10", "program": "dft", "known_error": "These runs use's own PAW data, which differ from the ground state's."}, "notes": ["The gradients are for atoms at rest. Vzz is the tensor's principal value of largest size. A coupling is the size of eQVzz/h, for the isotope's tabulated quadrupole moment Q (Stone, IAEA, INDC(NDS)-0833, 2021). A site's number counts its element's sites in the structure's order.", "Spin–orbit coupling is left out, which can move the gradients at and beside Sb. In our tests it moved some heavy elements' by next to nothing, and Bi's in Bi₂Se₃ by over half."], "caution": "Some of these results are doubtful; see the notes after them.", "values": {"sites": {"La": {"Vzz_1e21_V_per_m2": 8.47, "asymmetry": 0.3, "isotope": "139La", "quadrupole_coupling_size_MHz": 42.2, "highest_NQR_line_MHz": 8.95}, "Sb": {"Vzz_1e21_V_per_m2": -21.0, "asymmetry": 0.51, "isotope": "121Sb", "quadrupole_coupling_size_MHz": 276, "highest_NQR_line_MHz": 79.3}, "As1": {"Vzz_1e21_V_per_m2": 30.1, "asymmetry": 0.0, "Vzz_axis": "along a (towards a neighbouring Sb)", "isotope": "75As", "quadrupole_coupling_size_MHz": 226, "highest_NQR_line_MHz": 113}, "As2": {"Vzz_1e21_V_per_m2": -28.1, "asymmetry": 0.04, "Vzz_axis": "along a", "isotope": "75As", "quadrupole_coupling_size_MHz": 211, "highest_NQR_line_MHz": 106}}}, "structure": {"cell": {"a": 11.55, "b": 4.105, "c": 4.436, "beta": 92.08}, "sites": [["La", "2a", 0, 0, 0], ["Sb", "2a", 0.2308, 0, 0.546], ["As", "2a", 0.452, 0, 0.4962], ["As", "2a", 0.7192, 0, 0.9602]], "relaxed_in": "r²SCAN+rVV10", "starting_structure": "a calculated one from the Alexandria database"}, "ground_state": {"method": "r²SCAN+rVV10", "program": "dft", "energy_above_hull_meV_per_atom": 21, "magnetic_order": "none"}, "notes_on_the_results": {"notes": ["By Löwdin's projections in the DFT code, As1's p orbital along the axis of Vzz holds 0.97 electrons, and the two across it 1.40 each on average; As2's p orbital along the axis of Vzz holds 1.47 electrons, and the two across it 1.08 each on average. These counts move charge from anions to cations, so they compare only between sites with like neighbours, and to about 0.03 electron. In our tests such counts followed large changes of a gradient, but not always those of about 10%.", "At La and Sb, a coarser mesh of k-points may change the gradient by up to a quarter, or by 0.04 × 10²¹ V/m² where it is small.", "The remaining notes are on the crystal's structure and ground state.", "The ground state's bands, in r²SCAN+rVV10, touch or overlap only slightly, and that functional can close a real gap."]}, "run_times": {"this_property": ["r²SCAN+rVV10 single point with electric field gradients (4 atoms, 10,164 k-points): 55 s on 16 vCPUs (Intel Xeon).", "r²SCAN+rVV10 single point with electric field gradients on a coarser k-mesh as a check (4 atoms, 3,822 k-points): 3.8 min on 4 vCPUs (Intel Xeon).", "r²SCAN+rVV10 single point (4 atoms, 405 k-points): 23 s on 4 vCPUs (AMD EPYC).", "Together these used 31 vCPU-minutes."]}}